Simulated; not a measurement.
{"formula": "TiMo3", "space_group": "Immm", "property": "orbital make-up of the electronic states", "method": {"name": "r²SCAN, with Löwdin's projections of the states", "program": "our DFT code", "known_error": "In our tests on 61 crystals, our DFT code and VASP agreed within 0.05 eV on a centre and 1 point on a share nine times in ten, but another choice of orbitals often changes a share by 10 to 60% of itself, and typically moves a centre by 0.1 eV, or by 0.3 for an early metal's d and 0.7 for a metal's p."}, "notes": ["Our DFT code projects the states on free atoms' orbitals, made orthogonal by Löwdin's method, and our own script averages over energy, so counts and shares are approximate.", "A shell's centre is the mean energy of the middle 80% of its filled states, over all its element's atoms, and its marks are the means around their 10% and 90% points. Its count includes its share of the bonds, so a formally empty shell has one too.", "Energies are from the Fermi level, and states are counted down to −17 eV. A shell may have gaps between its marks, so its centre is a mean and needn't be a level. Weight in a distant band can pull a mark far out, and the centre too.", "Densities of states are of both spins, and are converged to about 5%, except beside narrow peaks and in dips. Those at the Fermi level are averaged over about 0.1 eV, so beside a steep edge they take in its tail.", "The rest of the states lies in shells that aren't named, such as most elements' outer s, or in no orbital, as between the atoms. Most metals' empty p shells aren't projected on, so their neighbours' counts and shares take in part of that weight."], "values": {"filled_shells": {"Ti 3d": {"electrons_per_atom": 2.8, "centre_eV": -1.72, "lower_mark_eV": -3.7, "upper_mark_eV": -0.4}, "Mo 4d": {"electrons_per_atom": 5.3, "centre_eV": -2.33, "lower_mark_eV": -4.0, "upper_mark_eV": -0.7}}, "states_at_the_fermi_level_per_eV_per_atom": 0.63, "mean_states_per_eV_per_atom_in_ranges_from_the_fermi_level": {"−1.5 to 0 eV": 1.14, "−0.3 to 0 eV": 0.64, "0 to 0.3 eV": 0.6, "0 to 1.5 eV": 0.62}, "shares_at_the_fermi_level_percent": {"Mo 4d": 53, "Ti 3d": 30, "the rest": 18}, "states_at_the_fermi_level_per_eV_per_atom_of_its_element": {"Ti 3d": 0.75, "Mo 4d": 0.44}}, "structure": {"cell": {"a": 3.159, "b": 4.413, "c": 8.959}, "sites": [["Ti", "2a", 0, 0, 0], ["Mo", "2c", 0.5, 0.5, 0], ["Mo", "4j", 0.5, 0, 0.2569]], "relaxed_in": "r²SCAN", "starting_structure": "a calculated one from the Materials Project"}, "ground_state": {"method": "r²SCAN", "program": "our DFT code", "energy_above_hull_meV_per_atom": 7, "magnetic_order": "none"}, "notes_on_the_results": {"notes": ["Within 1.5 eV of the Fermi level the density of states, per eV and atom and averaged over about 0.1 eV, is highest (1.46) at −1.30 eV. Within 1.5 eV of the Fermi level it is lowest (0.49) at +0.40 eV."]}, "run_times": {"this_property": ["Our DFT code, r²SCAN single point with density of states (4 atoms, 12×12×12 k-mesh, 22×22×22 k-mesh for the density of states): 14 s on 16 vCPUs (AMD EPYC)."]}}